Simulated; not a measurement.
{"formula": "Ba4Bi3NiO12", "space_group": "Im-3m", "property": "magnetic moments under pressure", "method": {"name": "r²SCAN+U (U = 2.4 eV on Ni), from cells of slightly less and more volume with the shape and atoms relaxed, at 0 K", "program": "dft", "known_error": "In our tests of r²SCAN on three strongly magnetic metals, the net moment's fall with pressure was within 12% of the measured one in two of them, but three times too small in YFe₂, and in 29 crystals whose d ln m/d ln V was 1 or more, another meta-GGA found no magnetic order in half, and typically differed by a factor of two in the rest."}, "notes": ["The values leave out spin–orbit coupling.", "The remaining notes are on the crystal's structure and ground state.", "r²SCAN+U can choose the wrong magnetic order, or give one to a crystal that really has none."], "caution": "The crystal's structure or ground state is in some doubt; see the notes after the results.", "values": {"log_moment_slope_with_log_volume": 0.11, "hydrostatic_bulk_modulus_GPa": 122}, "structure": {"cell": {"a": 8.484}, "sites": [["Ba", "8c", 0.25, 0.25, 0.25], ["Bi", "6b", 0, 0.5, 0.5], ["Ni", "2a", 0, 0, 0], ["O", "12d", 0.25, 0, 0.5], ["O", "12e", 0.2519, 0, 0]], "relaxed_in": "r²SCAN+U (U = 2.4 eV on Ni)", "starting_structure": "a calculated one from the Alexandria database"}, "ground_state": {"method": "r²SCAN+U", "program": "dft", "energy_above_hull_meV_per_atom": 17, "magnetic_order": "antiferromagnetic"}, "notes_on_the_results": {"notes": ["With 2% less and more volume (steps of 0.02 in ln V), and the shape and atoms relaxed, in the same magnetic order, the pressure changes by +2.55 and −2.31 GPa, which is a bulk modulus of 122 GPa.", "The integral of the spin density's size, which is 0.10 μB per atom, changes by −0.22% when squeezed and by +0.20% when stretched, so d ln m/d ln V is 0.11.", "The remaining notes are on the crystal's structure and ground state.", "The crystal comes out as a metal with its U, which suits insulators: a U favours moments, and an order of charges or orbitals that would open a gap can be missed."]}, "run_times": {"this_property": ["r²SCAN+U relaxation in a fixed cell, 3 runs (40 atoms, 256 k-points, spin-polarised, 3 steps): 29 to 54 s each on 16 vCPUs, summing to 2.2 min."]}}